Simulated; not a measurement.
{"property": "XPS core-level shifts at a defect", "host": "bulk 2H-WSe₂", "formula": "WSe2", "space_group": "P6_3/mmc", "defect": "N on a site of Se next to O on a site of Se", "symbol": "N_Se–O_Se(-1)", "charge": -1, "series": ["Core-level shifts of N in bulk 2H-WSe₂", "Core-level shifts of O in bulk 2H-WSe₂", "Core-level shifts of the host's atoms around a guest on a site of Se next to O on a site of Se in bulk 2H-WSe₂"], "method": "Every value is calculated by DFT, and not measured, in the plane-wave PAW program VASP 6.6.1. The cell has 120 sites, on the measured lattice (Schutte et al., Journal of Solid State Chemistry, 1987, doi:10.1016/0022-4596(87)90057-0), with one mean-value k-point, a cutoff of 410 eV and the PAW files N, O, Se_GW and W_sv. The start is the lowest state of this charge in an earlier search of many sites, shapes and spins, in r²SCAN and HSE06. Its relaxation is in the meta-GGA r²SCAN, as a closed shell. That state's bonds, charges and core levels are used to choose at most three atoms, within 5.5 Å of the defect. On that structure, r²SCAN, the screened hybrid HSE06 and the GGA PBEsol give each one's binding energy as the difference of two total energies (ΔSCF), without and with a whole core hole. Its electron leaves the cell, the valence electrons relax, and the atoms and the other core electrons are held. The hole has no spin, and there is no spin–orbit coupling. Such an energy holds a constant of the PAW file, so only its shift is given, from a reference in the same supercell. Our own code aligns each cell with the perfect one by its far atoms' core levels, and takes out the potential of a charged defect's images, as Kumagai and Oba's point charges (Phys. Rev. B 89, 195205) in the crystal's calculated static permittivity. Bader charges are from critic2, with the smooth valence density summed in the whole density's basins, so they can differ from all-electron ones. The warm-ups start from neutral atoms' density, which in a charged cell draws a harmless warning from VASP's mixer (BRMIX).", "definitions": "A positive shift is to a higher binding energy. It's that between two peaks of one sample, with one Fermi level, in the limit of few defects. A defect that moves the Fermi level also moves all the peaks together, which isn't counted. A charged defect's own potential is counted, with no screening by free carriers or by a nearby defect of the other sign. The initial-state part is from the Kohn–Sham core level in the ground state, and the screening part is the rest, which is negative where the electrons screen the hole better than at the reference. The final state is the one that an SCF with a closed shell reached, and there are no satellites, widths or intensities. Few atoms lie beside a dilute defect, so a shift doesn't show that its peak could be seen. A small v is a vacancy.", "lab_check": "This method missed its lab check, whose mark was a mean miss of 25%. On 36 shifts of a host's atom with one or two known bonds changed, r²SCAN's mean miss was 0.63 eV, or 56% of the measured shifts' mean size (59% in HSE06 and 52% in PBEsol). Of the 34 that were measured at 0.3 eV or more, it gave 33 the right sign and 1 almost no shift, but it gave the smaller shift of Si–H in silicon the wrong sign. All are lines of O, C, Si, Ge or As, so no metal's line was checked, and none was measured at a lone defect in a bulk crystal. They are of the same bond at a surface, at an interface or in a film, where its strain, screening and charge differ. Our shift was too large in 13 of the 14 where our defect was charged (mostly O–H), and too small in 15 of the 22 where it was neutral. On 6 shifts between two forms of a guest, mostly in heavily doped or implanted samples, r²SCAN's mean miss was 2.55 eV (89%), with every sign right. Most of that miss is from two shifts in SiO₂ between forms of opposite charge, which it made about 2.5 times too large.", "known_error": "In our tests in r²SCAN, a cell about twice as large moved 35 shifts at 16 charged defects by a mean 0.02 eV (1.5% of their mean size) and at most 0.08, and 12 shifts at 6 neutral ones by a mean 0.04 eV (6%) and at most 0.15, at a deep defect in silicon. A cutoff of 600 eV with harder PAW files for the light elements moved 20 shifts by a mean 0.01 eV (0.7%). Like atoms' core levels in the perfect cells differ by up to 0.04 eV, and mostly by under 0.01, so a shift of under 0.1 eV means little. Searching 61 defects again, with three times the random moves, found a lower state at 7 of their 183 stable charges (4%).", "lines": [{"line": "N 1s", "atom": "N1", "which": "the defect's own N", "neighbours_in_r²SCAN": "3 W at 2.02 Å and 1 O at 2.40 Å", "Bader_charge_in_r²SCAN_e": -1.22, "against": "the line of N_Se(-1) in the same crystal", "shift_eV": {"r²SCAN": -0.11, "HSE06": -0.1, "PBEsol": -0.11}, "agreement_between_methods": "The three methods don't settle the sign, as at least one is within 0.1 eV of zero. They span 0.01 eV, or 9% of their mean size.", "parts_in_r²SCAN_eV": {"initial_state": -0.17, "screening": 0.06}, "alignment_and_images_included_in_r²SCAN_eV": -0.07, "reference_sites_in_r²SCAN": [{"neighbours": "3 W at 2.02 Å", "Bader_charge_e": -1.25}]}, {"line": "O 1s", "atom": "O2", "which": "the defect's own O", "neighbours_in_r²SCAN": "3 W at 2.09 Å and 1 N at 2.40 Å", "Bader_charge_in_r²SCAN_e": -1.08, "against": "the line of O_Se(0) in the same crystal", "shift_eV": {"r²SCAN": -0.75, "HSE06": -0.75, "PBEsol": -0.73}, "agreement_between_methods": "The three methods agree on the sign. They span 0.02 eV, or 3% of their mean size.", "parts_in_r²SCAN_eV": {"initial_state": -0.72, "screening": -0.03}, "alignment_and_images_included_in_r²SCAN_eV": -0.31, "reference_sites_in_r²SCAN": [{"neighbours": "3 W at 2.07 to 2.08 Å", "Bader_charge_e": -1.11}]}, {"line": "W 4f", "atom": "W3", "which": "the W whose bonds the defect changes most, or one of several such, which is on or near a site of its own, 2.0 Å from the nearest part of the defect", "neighbours_in_r²SCAN": "1 N at 2.02 Å, 1 O at 2.09 Å and 4 Se at 2.54 to 2.55 Å", "Bader_charge_in_r²SCAN_e": 1.46, "against": "the line of W in the perfect crystal", "shift_eV": {"r²SCAN": -0.08, "HSE06": -0.06, "PBEsol": -0.09}, "agreement_between_methods": "The three methods agree that it's within 0.1 eV of zero. They span 0.03 eV.", "parts_in_r²SCAN_eV": {"initial_state": -0.15, "screening": 0.07}, "alignment_and_images_included_in_r²SCAN_eV": -0.37, "reference_sites_in_r²SCAN": [{"neighbours": "6 Se at 2.52 to 2.53 Å", "Bader_charge_e": 1.1}]}], "structure_in_r²SCAN": {"shape": "One N lies 0.51 Å from a 3-fold site of Se, with 3 W at 2.02 Å and 1 O at 2.40 Å. One O lies 0.42 Å from a 3-fold site of Se, with 3 W at 2.09 Å and 1 N at 2.40 Å. Those two atoms are 2.40 Å apart.", "largest_force_eV_per_Å": 0.02, "triplet_above_the_closed_shell_at_this_structure_and_k_point_eV": 1.23, "nearest_and_most_shifted_atoms": {"columns": "atom, x, y and z (Å from the defect's middle), Bader charge (e), and initial-state shift (eV; N 1s, O 1s, Se 3d and W 4f) from its own site in the perfect crystal, or for one of the defect's own atoms from its reference", "rows": ["N1 0.000 0.000 -1.199 -1.22 -0.17", "O2 0.000 0.000 1.199 -1.08 -0.72", "W3 -1.448 -0.836 -0.058 +1.46 -0.15", "W4 1.447 -0.838 -0.058 +1.46 -0.14", "W5 -0.002 1.673 -0.058 +1.46 -0.14", "Se6 1.586 2.772 1.610 -0.57 -0.42", "Se7 -1.605 -2.763 1.608 -0.57 -0.43", "Se8 3.195 -0.013 1.609 -0.57 -0.42", "Se9 -3.196 -0.011 1.609 -0.58 -0.43", "Se10 1.613 -2.768 1.608 -0.57 -0.42", "Se11 -1.592 2.780 1.608 -0.58 -0.43", "Se12 1.582 2.780 -1.707 -0.57 -0.39", "Se13 3.199 -0.019 -1.706 -0.57 -0.40", "Se14 -1.614 -2.762 -1.707 -0.57 -0.40", "Se15 -3.200 -0.018 -1.707 -0.57 -0.40", "Se16 -1.588 2.787 -1.705 -0.57 -0.40", "Se17 1.621 -2.768 -1.706 -0.57 -0.40"]}, "references": {"N_Se(-1)": "One N lies 0.70 Å from a 3-fold site of Se, with 3 W at 2.02 Å.", "O_Se(0)": "One O lies 0.66 Å from a 3-fold site of Se, with 3 W at 2.07 to 2.08 Å."}, "primitive_cell_Å": ["3.2820 0.0000 0.0000", "-1.6410 2.8423 0.0000", "0.0000 0.0000 12.9600"], "supercell_matrix": [[0, -4, 0], [1, 0, 1], [-5, -3, 0]], "nearest_image_Å": 13.1}, "run_times": ["r²SCAN relaxation in VASP, with core levels and a triplet's single point, 3 runs (120 atoms): 810 to 1,758 s each on 16 vCPUs (AMD EPYC).", "r²SCAN relaxation of the perfect cell in VASP, with core levels (120 atoms): 370 s on 16 vCPUs (AMD EPYC).", "r²SCAN single point in VASP, and its Bader charges in critic2, 4 runs (120 atoms): 210 to 467 s each on 16 vCPUs (AMD EPYC, Intel Xeon).", "r²SCAN single points without a core hole and with each, in VASP, from a semilocal warm-up, 5 runs (120 atoms): 306 to 1,232 s each on 16 vCPUs (AMD EPYC, Intel Xeon).", "HSE06 single point without a core hole, in VASP, from a semilocal warm-up, 4 runs (120 atoms): 1,055 to 1,777 s each on 16 vCPUs (AMD EPYC, Intel Xeon).", "HSE06 single point with a core hole, in VASP, from a semilocal warm-up, 7 runs (120 atoms): 1,050 to 1,933 s each on 16 vCPUs (AMD EPYC, Intel Xeon).", "PBEsol single points without a core hole and with each, in VASP, from a semilocal warm-up, 5 runs (120 atoms): 191 to 591 s each on 16 vCPUs (AMD EPYC, Intel Xeon).", "PBEsol single point without a core hole, in VASP, from a semilocal warm-up (120 atoms): 175 s on 16 vCPUs (AMD EPYC)."]}